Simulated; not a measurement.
{"formula": "SrV2(P2O7)2", "space_group": "P-1", "property": "refractive index and optical absorption", "method": {"name": "r²SCAN+U by independent particles, moved to HSE06's gap, without excitons, local fields, phonons or spin–orbit coupling", "program": "dft", "known_error": "We have no test on magnets, and in our tests on 54 other crystals with direct gaps over 1.2 eV, it missed the refractive index measured below the gap by 3% on average."}, "notes": ["The onsets share the error of HSE06's gap. In our tests on seven magnetic oxides of Ti or V, HSE06's gap was 0.9 to 2.2 eV wider than the measured one.", "Coordinates of k are in the reciprocal axes of the conventional cell.", "The remaining notes are on the crystal's structure and ground state.", "In our tests on oxides, the gap in r²SCAN with a U missed measured ones by 0.5 eV on average, and was about as often too wide as too narrow.", "r²SCAN+U can choose the wrong magnetic order, or give one to a crystal that really has none."], "caution": "Some of these results are doubtful; see the notes after them.", "values": {"refractive_index_at_long_wavelengths": 1.69, "electronic_permittivity": 2.85, "refractive_index_at_589_nm": 1.71, "refractive_index_at_589_nm_by_polarisation": {"at 37° from b": 1.67, "at 57° from c": 1.71, "at 40° from a": 1.74}, "birefringence_at_long_wavelengths": 0.059, "birefringence_at_589_nm": 0.068, "abbe_number": 41, "onset_of_direct_absorption_at_1_per_μm_eV": 3.3, "onset_above_band_gap_eV": 0.05, "onset_of_direct_absorption_at_10_per_μm_eV": 5.4, "direct_absorption_at_589_nm_per_μm": 0, "efficiency_of_an_ideal_solar_cell_0.5_μm_thick_by_direct_absorption_percent": 1.7}, "structure": {"cell": {"a": 4.815, "b": 7.142, "c": 7.881, "alpha": 89.69, "beta": 87.43, "gamma": 73.28}, "sites": [["Sr", "1a", 0, 0, 0], ["V", "1b", 0, 0, 0.5], ["V", "1e", 0.5, 0.5, 0], ["P", "2i", 0.0285, 0.3839, 0.2471], ["P", "2i", 0.3819, 0.2266, 0.7038], ["O", "2i", 0.085, 0.2011, 0.3506], ["O", "2i", 0.12, 0.6481, 0.9153], ["O", "2i", 0.1771, 0.0979, 0.7096], ["O", "2i", 0.1975, 0.4433, 0.6506], ["O", "2i", 0.3012, 0.4424, 0.2073], ["O", "2i", 0.3827, 0.8276, 0.4335], ["O", "2i", 0.4885, 0.2371, 0.884]], "relaxed_in": "r²SCAN+U (U = 1 eV on V)", "starting_structure": "a calculated one from the Materials Project"}, "ground_state": {"method": "r²SCAN+U", "program": "dft", "energy_above_hull_meV_per_atom": 0, "magnetic_order": "ferromagnetic", "kind_of_order_is_decided_in_this_method": false}, "notes_on_the_results": {"notes": ["Every transition is moved up by 1.68 eV, which makes the least direct gap 3.26 eV, as in HSE06. That is also its band gap, to within 0.02 eV.", "The transition across r²SCAN+U's least direct gap, at the zone-boundary point k = (0.5, 0.5, 0), is forbidden or nearly so: its Kane energy 2|p|²/m is under 0.01 eV. No transition at that point up to 3.0 eV higher has a mean Kane energy of 1 eV.", "Some polarisation reaches 1 per μm at 3.28 eV, but from 3.78 to 5.14 eV none does, and only at 5.35 eV do they all.", "Up to 10 eV, the mean ε₂, smoothed, has peaks of 0.27 at 3.6 eV, 1.1 at 5.6 eV, 0.84 at 6.9 eV and 1.8 at 8.3 eV.", "The shift exceeds the gap that it corrects, so the strength of the absorption near the edge is uncertain. Where that absorption is strong, the index is uncertain too, even at long wavelengths. In a magnet one shift for all transitions is crude, and those within an ion's own shell, which colour many such crystals, are missing.", "A weaker band lies below the main absorption, and the onset at 1 per μm may be either's.", "The remaining notes are on the crystal's structure and ground state.", "The magnetic order is undecided, since the lowest states are too close to rank with confidence.", "The gap depends on the order: in r²SCAN+U and on the same k-points, another state, with opposed spins and no net moment, has a gap that is 0.07 eV wider."]}, "run_times": {"this_property": ["HSE06 single point with band energies (21 atoms, 30 k-points, bands at 5 k-points, spin-polarised): 6.5 min on 16 vCPUs (AMD EPYC).", "r²SCAN+U single point with independent-particle optics, 2 runs (21 atoms, 192 k-points, spin-polarised): 70 s (1 k-point for the optics, 45 empty bands) and 12 min (74 empty bands) on 16 vCPUs.", "Together these used 5.4 vCPU-hours."]}}